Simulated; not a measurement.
{"what": "the F 1s, In 3d and O 1s XPS lines at a defect", "defect": "a vacancy of O", "passivant": "2 F", "place": "1.2 Å into the amorphous InGaZnO₄ from interface 2, amorphous InGaZnO₄ over amorphous SiO₂", "stack": "amorphous SiO₂ on amorphous InGaZnO₄", "series": ["XPS lines: the passivants of one O vacancy (at O92, a vacancy of O) in a stack of amorphous SiO₂ on amorphous InGaZnO₄, by the passivant"], "model": "The clean cell has 245 atoms and is 11.0 × 11.0 Å in the plane. It repeats 14 Å of amorphous InGaZnO₄ and 12 Å of amorphous SiO₂, with no vacuum. The periodic stack has 14 Å of amorphous InGaZnO₄ and 12 Å of amorphous SiO₂, with two abrupt interfaces and no hydrogen. Both glasses were melted and quenched together, with walls to keep their cations from mixing, on the learned potential NEP89, and then annealed on the learned potential PET-MAD, while a restraint kept the layers from polarising along the normal. This one was chosen from 8 that r²SCAN relaxed, by their energies, gaps, built-in fields and odd coordinations. r²SCAN aged it by keeping whichever of 644 local disturbances lowered it, and relaxed its atoms and its period at a fixed area. The disorder of so small a cell leaves a built-in field of about 0.6 V/nm in the amorphous SiO₂, in r²SCAN. It is one model of many possible local structures.", "method": "XPS binding energies by ΔSCF in VASP 6.6.1, with plane waves to 420 eV and PAW potentials, in the screened hybrid HSE06, the meta-GGA r²SCAN and the GGA PBEsol, each self-consistent. A binding energy is the total energy with one core electron taken from one atom, less the ground state's, with the atoms held. The valence electrons relax about the hole. The hole is spherical and has no spin, and the other core electrons are frozen, so there are no multiplets, spin–orbit splittings, satellites or widths. The structures were relaxed beforehand in our DFT code's HSE06. The runs have the one k-point (¼, ¼, ¼). The electron leaves the cell, and the hole's periodic images are removed by this study's own solution of Komsa and Pasquarello's model, with the layers' calculated optical permittivities. That leaves a lone hole at its nearest interface, with the thick layer on each side going on for ever, and with any layer of under 8.5 Å between them as it is. No layer has free carriers. The defect has the lowest form that a search found near its site, from starts that were built by rule or proposed by learned potentials. It's named as it was built, and its bonds show what it became. Only a few of the added and near atoms have a hole. Most near ones were picked for a bond to an added atom or for the largest change of their potential in our DFT code, so they aren't typical. Each charge has the spin that a search for lower electronic states found in our DFT code, and keeps it with the hole. Of the charges that stayed at the defect, those given are up to three that HSE06 has lowest as the Fermi level crosses the upper half of the gap of amorphous InGaZnO₄, with the one at its top, and the neutral one of a bare O vacancy. None under −4 was tried, and those over +4 only for some impurities and added protons. The defect's own images are removed by that model too, with static permittivities, and its cell is lined up with the clean stack at the far atoms. The PAW files are F, Ga_d, In_d, O, Si_GW and Zn. VASP's warning from BRMIX comes once, as a charged cell's run starts from neutral atoms' densities, and is harmless there. Where mixing didn't settle, a run went on by direct minimisation, and any error from FEXCP is that first try's.", "known_errors": "Against measurements, this study's HSE06 values (r²SCAN's at metals) were off on average by 0.32 eV (28.4%) in 55 shifts of atoms at interfaces or defects (with the right sign in 50 of the 51 of 0.3 eV or more), 0.33 eV (12.1%) in 16 shifts between layers (with the right sign in 16 of the 16 of 0.3 eV or more) and 0.42 eV (42% of a typical shift of 1 eV) in 38 lines counted from another element's or from a metal's Fermi level. Our marks are 25% with nine right signs in ten for each of the first two groups, and 0.5 eV for the third. By those, the first misses. Without GeO₂'s values, whose miss led us to change Ge's PAW file, the first group was 0.29 eV (26.6%) off, and the first misses. 49 more measured values have no calculated one. A measured peak's assignment to a bonding is itself often inferred, and some were measured on another shell, as Ga's and Ge's 3d. Of the shifts in the first two groups, In's 2 were 0.20 eV (41%) off, too small; O's 12 were 0.50 eV (32.1%) off. As a test of the frozen core, HSE06's shifts between gas molecules were set against all-electron ΔSCF in PySCF: F 1s was, on average over 9 shifts, 0.05 eV (3%) off, mostly too large; In 3d was, in one shift, within 0.01 eV (1%); O 1s was, on average over 15 shifts, 0.02 eV (1%) off. In r²SCAN, a cell of twice the area moved six shifts in three clean stacks by up to 0.04 eV (4% of a shift of 1 eV), and a 4 × 4 mesh of k-points by up to 0.01. A shift between two layers includes this model's interface dipole. Its error can only be judged from the band offsets, which have the functional's own error too. In our DFT code's HSE06 its barrier for holes from amorphous InGaZnO₄ into amorphous SiO₂, as a mean over its interfaces, is 0.81 eV (51%) under one laboratory's measurement. Over this study's defects the size checks average 0.02, 0.03 and 0.07 eV at charges 0, ±1 and ±2 (about 9, 3 and 6% of the initial-state changes), though far-reaching forms have none. At ±3 and ±4, where few have one, the correction for the defect's images averages 0.4 eV (25%). No higher charge has one, so those are the least sure. ", "notes": ["A hole and its periodic images can pull an empty level under the filled ones, and the lowest state then has electrons in that level, which sudden photoemission need not put there. Where that happened or was likely, or the run didn't settle, the value is instead that of the state which direct minimisation reaches from the ground state's orbitals, with no empty bands, of which VASP warns. That is so in PBEsol for In39 in charge 0."], "conventions": "A shift is positive where the binding energy is higher, and counts from a layer's mean line in the clean stack: In 3d and O 1s from that of the amorphous InGaZnO₄. A mean line is that of the layer's regular inner atoms, with their mean initial state and the mean screening of up to three of them. A shift's initial-state part is that of the core's Kohn–Sham level in the ground state, and its final-state part is the rest, which comes from how the hole is screened. Each binding energy is calculated as a difference from the same line in a gas, and put on an absolute scale by the measured F 1s at 694.23 eV in HF (as given in Huang, J. Chem. Theory Comput., 20, 7990, 2024) and O 1s at 539.9 eV in H₂O (as given in Huang, J. Chem. Theory Comput., 20, 7990, 2024). A shift uses no measured value. The valence edge of amorphous InGaZnO₄ is its bulk's, at the layer's middle in the clean stack, in each functional's own bands, and a crystal's includes spin–orbit coupling. Its distance from this cell's last filled level is our DFT code's, with r²SCAN's for PBEsol. A measurement from the Fermi level is higher by that level's height over the edge. An IAO charge is an atom's charge in our DFT code's intrinsic atomic orbitals, in HSE06, without the hole. Atoms keep their numbers in the clean stack. A depth counts from the plane that divides two layers, which an interface's own atoms can lie on either side of. Interface 1 is amorphous InGaZnO₄ under amorphous SiO₂. Interface 2 is amorphous InGaZnO₄ over amorphous SiO₂. Added atoms follow the last. A change is an atom's binding energy with the defect, less its own in the clean stack. Places in Å count from the defect's centre, with z across the layers.", "mean_lines_of_the_clean_stack": [{"line": "In 3d", "layer": "amorphous InGaZnO₄", "inner_atoms": 8, "of_which_a_hole_counts_in_the_mean": 3, "shift_eV": "the zero", "In 3d binding energy from the valence edge of amorphous InGaZnO₄, less that of gaseous InCl₃ from the vacuum, eV": {"HSE06": -11.27, "r²SCAN": -10.46, "PBEsol": -10.17}, "standard_deviation_of_their_initial_state_shifts_in_PBEsol_eV": 0.14, "slope_of_the_layer's_initial_state_shifts_along_z_in_PBEsol_eV_per_nm": -0.1, "part of the line that is screening by the other layers, in the continuum model, eV": 0.06}, {"line": "O 1s", "layer": "amorphous InGaZnO₄", "inner_atoms": 48, "of_which_a_hole_counts_in_the_mean": 3, "shift_eV": "the zero", "O 1s binding energy from the valence edge of amorphous InGaZnO₄, eV": {"HSE06": 527.8, "r²SCAN": 528.65, "PBEsol": 529.04}, "standard_deviation_of_their_initial_state_shifts_in_PBEsol_eV": 0.29, "slope_of_the_layer's_initial_state_shifts_along_z_in_PBEsol_eV_per_nm": -0.1, "part of the line that is screening by the other layers, in the continuum model, eV": 0.04}, {"line": "O 1s", "layer": "amorphous SiO₂", "inner_atoms": 37, "of_which_a_hole_counts_in_the_mean": 3, "shift_eV": {"HSE06": 1.6, "r²SCAN": 1.64, "PBEsol": 1.53}, "O 1s binding energy from the valence edge of amorphous InGaZnO₄, eV": {"HSE06": 529.41, "r²SCAN": 530.29, "PBEsol": 530.57}, "standard_deviation_of_their_initial_state_shifts_in_PBEsol_eV": 0.22, "slope_of_the_layer's_initial_state_shifts_along_z_in_PBEsol_eV_per_nm": 0.53, "part of the line that is screening by the other layers, in the continuum model, eV": -0.09}], "the_same_atoms_in_the_clean_stack": [{"atom": "In39", "place": "0.9 Å into the amorphous InGaZnO₄ from interface 2", "bonds_angstrom": {"O92": 2.087, "O117": 2.098, "O180": 2.123, "O228": 2.145, "O90": 2.199}, "iao_charge": 1.26, "In 3d shift, eV": {"HSE06": 0.98, "r²SCAN": 0.91, "PBEsol": 0.85}, "parts_of_PBEsol's_shift_eV": {"initial_state": 0.72, "final_state": 0.13}}, {"atom": "O180", "place": "0.1 Å into the amorphous SiO₂ from interface 2", "bonds_angstrom": {"Si170": 1.651, "In39": 2.123, "In34": 2.285}, "bond_angles_degrees": [93, 128, 139], "iao_charge": -0.89, "O 1s shift, eV": {"HSE06": 1.23, "r²SCAN": 1.19, "PBEsol": 1.06}, "parts_of_PBEsol's_shift_eV": {"initial_state": 0.4, "final_state": 0.66}}], "with_the_defect": [{"charge": "0", "net_spin_moment_mu_B": 0, "Fermi levels at which our DFT code's HSE06 has it lowest of the charges that stayed at the defect, in eV over the valence edge of amorphous InGaZnO₄ where that layer comes nearest, in a gap of 2.62 eV": [0.0, 2.62], "place": "1.3 Å into the amorphous InGaZnO₄ from interface 2", "new_bonds_angstrom": {"In23–O204": 2.26, "In23–F246": 2.17, "In34–F247": 2.16, "In39–F246": 2.1, "Zn51–F247": 1.92}, "atoms_with_a_hole": [{"atom": "F246", "which": "added", "place": "1.3 Å into the amorphous InGaZnO₄ from interface 2", "bonds_angstrom": {"In39": 2.103, "In23": 2.174}, "bond_angles_degrees": [175], "iao_charge": -0.53, "F 1s binding energy from the valence edge of amorphous InGaZnO₄, eV": {"HSE06": 682.35, "r²SCAN": 683.24, "PBEsol": 683.35}}, {"atom": "F247", "which": "added", "place": "1.4 Å into the amorphous InGaZnO₄ from interface 2", "bonds_angstrom": {"Zn51": 1.922, "In34": 2.162}, "bond_angles_degrees": [143], "iao_charge": -0.64, "F 1s binding energy from the valence edge of amorphous InGaZnO₄, eV": {"HSE06": 682.01, "r²SCAN": 682.92, "PBEsol": 683.06}}, {"atom": "In39", "which": "bonded to the added F", "place": "0.8 Å into the amorphous InGaZnO₄ from interface 2", "bonds_angstrom": {"O180": 2.092, "O117": 2.098, "F246": 2.103, "O228": 2.135, "O90": 2.15}, "iao_charge": 1.32, "In 3d shift, eV": {"HSE06": 1.38, "r²SCAN": 1.29, "PBEsol": 1.2}, "parts_of_PBEsol's_shift_eV": {"initial_state": 0.99, "final_state": 0.21}, "change_eV": {"HSE06": 0.41, "r²SCAN": 0.38, "PBEsol": 0.35}, "parts_of_PBEsol's_change_eV": {"initial_state": 0.27, "final_state": 0.08}}, {"atom": "O180", "which": "2.7 Å from the defect's centre", "place": "0.3 Å into the amorphous SiO₂ from interface 2", "bonds_angstrom": {"Si170": 1.671, "In39": 2.092, "In34": 2.242}, "bond_angles_degrees": [103, 120, 135], "iao_charge": -0.86, "O 1s shift, eV": {"HSE06": 1.63, "r²SCAN": 1.57, "PBEsol": 1.42}, "parts_of_PBEsol's_shift_eV": {"initial_state": 0.75, "final_state": 0.67}, "change_eV": {"HSE06": 0.41, "r²SCAN": 0.38, "PBEsol": 0.36}, "parts_of_PBEsol's_change_eV": {"initial_state": 0.36, "final_state": 0.0}}], "near_atoms_angstrom": {"F246": [0.65, -0.94, 0.05], "F247": [-0.82, 0.98, 0.1], "In39": [-1.16, -1.87, -0.5], "In34": [-0.41, 1.08, -2.02], "In23": [2.47, -0.02, 0.79], "O180": [-2.09, -0.35, -1.6], "O185": [1.17, 2.37, -1.08], "O199": [1.03, -0.49, -2.67], "Zn51": [-1.74, 1.89, 1.52], "O98": [1.74, 1.03, 2.4], "O117": [-2.11, -2.11, 1.35], "O228": [0.3, -3.0, -1.58], "O88": [0.58, -1.88, 2.77], "O106": [-1.32, 0.7, 3.08], "O75": [3.22, -1.5, -0.32], "In21": [2.19, -2.21, -1.89], "O103": [-1.62, 2.99, -1.42], "O187": [-0.32, 3.45, 1.26], "Ga8": [-0.12, 3.65, -0.52], "Zn57": [-2.77, -0.52, 2.47], "O201": [-3.82, 0.91, 1.64]}, "PBEsol's initial-state changes of the near atoms' lines, with no hole, eV": {"In39 3d": 0.27, "In34 3d": 0.2, "In23 3d": 0.16, "O180 1s": 0.36, "O185 1s": 0.04, "O199 1s": 0.16, "Zn51 2p": -0.49, "O98 1s": 0.11, "O117 1s": 0.14, "O228 1s": -0.02, "O88 1s": -0.1, "O106 1s": -0.09, "O75 1s": 0.04, "In21 3d": 0.15, "O103 1s": -0.18, "O187 1s": -0.25, "Ga8 2p": -0.1, "Zn57 2p": 0.02, "O201 1s": -0.19}}], "agreement_of_the_functionals_on_the_changes": {"margin": 0.1, "all methods": {"on_each_atom's_sign": {"agree": 2, "disagree": 0}, "on_each_pair's_order": {"agree": 0, "disagree": 0, "too_close_to_tell": 1}}, "r²SCAN against HSE06": {"on_each_atom's_sign": {"agree": 2, "disagree": 0}, "on_each_pair's_order": {"agree": 0, "disagree": 0, "too_close_to_tell": 1}, "mean_difference": -0.03, "mean_absolute_difference_as_percent_of_the_mean_size": 7.3, "mean_absolute_difference_in_changes_between_atoms_as_percent_of_their_mean_size": null}, "PBEsol against HSE06": {"on_each_atom's_sign": {"agree": 2, "disagree": 0}, "on_each_pair's_order": {"agree": 0, "disagree": 0, "too_close_to_tell": 1}, "mean_difference": -0.055, "mean_absolute_difference_as_percent_of_the_mean_size": 13.4, "mean_absolute_difference_in_changes_between_atoms_as_percent_of_their_mean_size": null}}, "median minutes for one hole on 32 CPUs, with each functional starting from the last one's orbitals": {"PBEsol": 8.8, "r²SCAN": 7.2, "HSE06": 69.9}, "run_times": ["single points of the ground state in VASP, in PBEsol, then r²SCAN, then HSE06, 2 runs (245 to 246 atoms): 3,972 to 4,713 s each on 32 vCPUs (AMD EPYC, Intel Xeon).", "single points with a core hole in VASP, in PBEsol, then r²SCAN, then HSE06, 15 runs (245 to 246 atoms): 3,550 to 8,041 s each on 32 vCPUs (AMD EPYC, Intel Xeon).", "single points with a core hole and no empty bands in VASP, from PBEsol's ground state, in PBEsol (246 atoms): 375 s on 32 vCPUs (AMD EPYC)."]}